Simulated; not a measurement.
{"formula": "Fe5Ge", "space_group": "P-3m1", "property": "surface energy and work function", "of": {"face": "(0 0 0 1)", "terminations": ["Fe, with Fe at 0.72 Å and Fe at 1.59 Å beneath it as cut", "Ge, with Fe at 0.91 Å beneath it as cut"]}, "method": {"name": "r²SCAN on a slab", "program": "dft", "known_error": "In our r²SCAN tests on four faces of Fe and Ni, work functions were 0.25 to 1.0 eV too low, and Fe's mean surface energy matched measurement; other magnets' are untested."}, "notes": ["The slab was started in the crystal's magnetic order, and no other was tried at the face.", "The surface stress is rough: in our test on one face of a metal, it went from 0.8 to 1.9 N/m with the mesh and the thickness.", "The moments are sizes, for each element's outermost atoms, however deep those lie. Each is within a sphere whose radius is about 0.4 of its atom's shortest bond, so a change in that bond at the face changes the value by that alone.", "The cut breaks 48.8 Fe–Ge (2.50 to 2.86 Å) and 13.9 Fe–Fe (2.54 Å) bonds per nm², for the two new faces together.", "The slab's two sides differ, so its energy and stress are their means, and any pair of numbers is in the order of the terminations.", "The slab is bare and stoichiometric. A learned potential (PET-OMat) chose its cut and starting positions, from which r²SCAN relaxed it, with its middle held. A reconstruction may have been missed, and no other thickness was tried.", "The remaining notes are on the crystal's structure and ground state.", "r²SCAN puts the magnetic metals Cr, Fe and Co too low in energy beside many of their compounds, so one that has been made can seem unstable, most of all where that element is among its competing phases.", "r²SCAN can give a metal moments that are too large, or that the real one lacks, and can choose the wrong order."], "values": {"mean_surface_energy_J_per_m2": 2.05, "work_function_eV": [3.84, 4.92], "mean_tensile_surface_stress_averaged_over_directions_N_per_m": 1.8, "outer_atoms_move_out_from_slab_middle_A": [{"Fe": -0.05}, {"Ge": -0.08}], "moment_within_spheres_of_topmost_atoms_μB": [{"Fe": 3.14}, {"Fe": 2.68}], "their_moment_within_spheres_in_the_crystal_μB": [{"Fe": 2.59}, {"Fe": 2.59}]}, "structure": {"cell": {"a": 4.07, "c": 5.004}, "sites": [["Fe", "1a", 0, 0, 0], ["Fe", "2d", "1/3", "2/3", 0.1737], ["Fe", "2d", "1/3", "2/3", 0.682], ["Ge", "1b", 0, 0, 0.5]], "relaxed_in": "r²SCAN", "starting_structure": "a calculated one from the Open Quantum Materials Database", "slab": {"atoms": 18, "thickness_A": 15.0, "surface_cell": {"a": 4.07, "b": 4.07, "gamma": 120.0}}}, "ground_state": {"method": "r²SCAN", "program": "dft", "energy_above_hull_meV_per_atom": 7, "magnetic_order": "ferromagnetic"}, "notes_on_the_results": {"notes": ["Another cut of this face gives 1.95 J/m²."]}, "run_times": {"this_property": ["The learned potential PET-OMat, first guess at the structure, which DFT may not use (6 atoms): 6 s on 4 vCPUs (AMD EPYC).", "The learned potential PET-OMat, screening and relaxations of candidate slabs, 3 runs (at most 96 atoms): from 29 s (1 face) to 1.8 min (14 faces) on 16 vCPUs, summing to 3.0 min.", "r²SCAN relaxation in a fixed cell (18 atoms, 81 k-points, spin-polarised, cell with vacuum, 5 steps): 82 s on 4 vCPUs (Intel Xeon 6975P-C).", "r²SCAN relaxation in a fixed cell, 3 runs (spin-polarised, cell with vacuum): from 41 s (18 atoms, 72 k-points, 6 steps) to 2.6 min (48 atoms, 27 k-points, 6 steps) on 16 vCPUs (AMD EPYC), summing to 5.2 min.", "r²SCAN single point, 4 runs (spin-polarised): from 40 s (6 atoms, 2,548 k-points) to 3.7 min (18 atoms, 196 k-points, cell with vacuum) on 4 vCPUs, summing to 9.5 min.", "r²SCAN single point, 4 runs (spin-polarised): from 30 s (18 atoms, 154 k-points, cell with vacuum) to 2.2 min (48 atoms, 70 k-points, cell with vacuum) on 16 vCPUs (AMD EPYC), summing to 5.8 min.", "Together these used 4.5 vCPU-hours.", "These runs were for 4 cuts of its faces together."]}}